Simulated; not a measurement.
{"fragment": "CO", "formula": "CO", "covered_by": "N*, 6 in the cell, or 5.9 a nm²", "face": "Ru(0001)", "about": "Part of a network of reactions for the thermal atomic layer deposition of Ru on itself. The slab was cut from the crystal at rev-vdW-DF2's lattice (a = 2.711, c = 4.276 Å), and is 6.4 Å thick, with its lowest 50% of atoms held. In rev-vdW-DF2's tests of this slab with Cl, CO and an adatom, a finer k-mesh than the energies' moved an energy of adsorption by up to 0.01 eV (0.5%), a wider cell (where the site was the same) by 0.01 eV (0.6%), and more held layers by 0.07 eV (3.3%), where the percentages are of those energies' mean size.", "method": "Plane-wave PAW DFT in our DFT code. rev-vdW-DF2 made the structures and vibrations, from starts that learned potentials proposed, and r²SCAN+rVV10, optB88-vdW and RPBE are single points on those structures. optB88-vdW is close kin to rev-vdW-DF2, so their agreement shows little. RPBE has no dispersion, so it binds large fragments too weakly, to the slab and to each other. A star marks what is adsorbed. Energies are electronic, with no zero-point energy unless they say so. PET-MAD ran with D3 dispersion. The slab is Ru64, with its lowest 32 atoms held, in a cell of 1.02 nm² by 22.5 Å, with a dipole correction. Its k-mesh is 2×2 shifted for structures and 3×3 shifted for energies, which are extrapolated from a Gaussian smearing of 0.2 eV. Each energy had a search for lower electronic states. rev-vdW-DF2's also tested for a magnet, and the other methods have spin only where it found one. In a bond or a structure the slab's atoms are marked (s) and the layer's (l), and z is from the slab's highest atom under the layer alone. Atoms count as bonded within 1.22 times the sum of their covalent radii plus 0.1 Å, and hollows of different stacking aren't told apart. Wavenumbers are with the slab held still, so by the reduced mass the stretch of a bond to one of its atoms is too low, by up to about half where that atom is much the lighter. The layer is held still too, so the stretch of a heavy atom's bond to one of its light atoms can be several times too low. The layer's copies are spectators, and whatever the equation names is added to them. Every structure has that same count, which stay whole on the slab but are arranged anew, and its energy is taken against the layer alone, as its own search arranged it, which needn't be the lowest way. What is added can squeeze the spectators into the rest of a small cell, which can cost more than on a wide face at this coverage. Only a metal atom that is added, bare or in a complex, may bond to spectators, and not if one of its ligands is their like. Any other bond to one counts as another species, and so as another step. Whether such a layer would form, or last at a process's temperature, isn't tested here.", "the_layer_alone_in_rev-vdW-DF2": {"copies_by_their_bonds": {"N to 3 Ru": 6}}, "known_errors": ["Against 9 binding energies of H, O and small molecules on Ru, Rh and Ir, derived from measurements, the mean absolute error was 0.33 eV (29% of the mean size) in rev-vdW-DF2, 0.49 (43%) in r²SCAN+rVV10, 0.33 (29%) in optB88-vdW and 0.29 (25%) in RPBE. In rev-vdW-DF2, all of them were too strong. RPBE's error is mostly that of NH₃ and two alkanes, which it binds too weakly or not at all. In rev-vdW-DF2, 7 differences between them of over 0.2 eV (0.61 on average) were 25% off, and 100% had the right sign. So rev-vdW-DF2 missed our pass mark (0.2 eV and 25%, with differences under 50% off and 85% right in sign). Trends between faces are barely tested. No measured case had a halogen, a precursor or a large ligand, or was on Mo or a compound.", "That check is of clean faces. Among spectators only two values were checked, water's binding among O on Ru and CO's barrier to burning among O on Rh (with 0.44 of a layer, against the measured 0.5), and the mean absolute error was 0.18 eV (20% of the mean size) in rev-vdW-DF2, 0.33 (37%) in r²SCAN+rVV10, 0.18 (21%) in optB88-vdW and 0.27 (30%) in RPBE. These are too few for a pass.", "A lower arrangement may exist. A fragment that is no step's reactant has seldom had such a start.", "Of 161 random states and tops on covered faces, a search twice as long from another seed found one lower by over 0.1 eV for 29 (18%), by 1.12 eV at most, and only a higher one for 25. It found one for 1 of the 2 that had none.", "In 14 random cases with no spin in the narrower cells, VASP's r²SCAN+rVV10 gave the saddles' heights over their two ends within 0.008 eV of this program's on average (1.0% of their mean size), and 0.04 eV at worst."], "search": "The learned potential PET-MAD relaxed 56 starts, and then 32 changes to the lowest. Another learned potential relaxed the lowest again. DFT relaxed 4 of the proposed structures.", "reaction": "CO(g) → CO*", "its_energy_eV": {"covered": {"rev-vdW-DF2": -1.93, "r²SCAN+rVV10": -2.11, "optB88-vdW": -1.87, "RPBE": -1.44, "range": "0.67 eV, 36% of their mean size (0.24 eV without RPBE)", "signs": "agree"}, "clean": {"rev-vdW-DF2": -2.03, "r²SCAN+rVV10": -2.22, "optB88-vdW": -1.99, "RPBE": -1.65}}, "rise_from_the_clean_face_eV": {"rev-vdW-DF2": 0.1, "r²SCAN+rVV10": 0.11, "optB88-vdW": 0.11, "RPBE": 0.21, "range": "0.11 eV, 83% of their mean size (0.01 eV without RPBE)", "signs": "agree"}, "in_rev-vdW-DF2": {"bonded": "C to 1 Ru", "bonded_on_the_clean_face": "C to 1 Ru", "bonds_to_the_slab_Å": {"C1–Ru(s)": [1.91]}, "own_bonds_Å": {"C1–O2": 1.15}, "bader_charge_e": -0.16, "bader_charges_e": {"C1": 0.92, "O2": -1.08}, "work_function_eV": {"the_layer_alone": 5.84, "with_it": 5.96}, "wavenumbers_cm-1": "62 63 407 408 408 1992", "to_the_nearest_spectators_Å": ["C1–N(l) 3.29", "C1–N(l) 3.30", "C1–N(l) 3.33"], "structure_Å": "C1 0.00 0.00 1.84; O2 -0.01 -0.01 2.99; Ru(s) 0.01 0.02 -0.07; N(l) -2.82 -1.48 1.02; N(l) 2.72 -1.67 1.02; N(l) 0.13 3.22 1.02"}, "run_times": ["a search for a fragment's layers with the learned potential PET-MAD (84 atoms): 798 s on 16 vCPUs (AMD EPYC).", "anneals by molecular dynamics, and relaxations with a learned potential, and not DFT (70 atoms): 89 s on one shared H100.", "relaxations with a learned potential, and not DFT, 2 runs (70 to 72 atoms): 1 to 2 s each on one shared H100.", "rev-vdW-DF2 relaxation of a slab in our DFT code, 8 runs (70 to 72 atoms): 25 to 140 s each on 16 vCPUs (AMD EPYC, Intel Xeon).", "rev-vdW-DF2 single point on a slab in our DFT code, with a search for lower electronic states, 3 runs (70 to 72 atoms): 19 to 541 s each on 16 vCPUs (AMD EPYC, Intel Xeon).", "a search for a fragment's poses with the learned potential PET-MAD (66 atoms): 100 s on 16 vCPUs (AMD EPYC).", "a search for a fragment's poses among spectators with the learned potential PET-MAD (72 atoms): 197 s on 16 vCPUs (Intel Xeon).", "r²SCAN+rVV10 single point on a slab in our DFT code, with a search for lower electronic states, 2 runs (70 to 72 atoms): 133 to 293 s each on 16 vCPUs (AMD EPYC, Intel Xeon).", "optB88-vdW single point on a slab in our DFT code, with a search for lower electronic states, 2 runs (70 to 72 atoms): 35 to 47 s each on 16 vCPUs (AMD EPYC).", "RPBE single point on a slab in our DFT code, with a search for lower electronic states, 2 runs (70 to 72 atoms): 33 to 55 s each on 16 vCPUs (AMD EPYC).", "rev-vdW-DF2 force constants of an adsorbate by finite differences in our DFT code (72 atoms): 538 s on 16 vCPUs (Intel Xeon)."]}